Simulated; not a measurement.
{"formula": "ScNi4Rh", "space_group": "F-43m", "property": "optical response and colour of a metal", "method": {"name": "r²SCAN", "program": "dft", "known_error": "In our tests on 21 metals, its reflectance near 633 nm missed the measured one by 4 percentage points in the median, but by 19 to 28 in copper, TiN and AuAl₂, and in an earlier test by 38 in VN."}, "notes": ["The spectrum is that of independent particles, without local fields or spin–orbit coupling. The free electrons' damping isn't calculated, but taken as 0.1 eV. The transitions between bands are smeared by 0.1 eV, and their lifetimes, which would smooth peaks and dips, are left out.", "A reflectance is a flat surface's at normal incidence, and the colour is that of its mirror reflection in daylight. They and ε are means over polarisations. The film is free-standing and has that mean ε, and the sunlight is AM1.5G. The sphere is far smaller than the wavelength, and a value for a range is a mean over photon energy.", "These are the figures of the magnetic order that is given, and can change much with that order. The plasma energy and colour can be far off if the moments are false.", "The lowest plasmon is taken as the first energy at which ε₁ rises through zero with an ε₂ under 2, or under 5 if that zero is sharp. The strongest peak of energy loss can lie far higher. Over 8 eV ε₁ often grazes zero, so the plasmon can be many eV wide, and another zero could have counted. Its energy hasn't been tested against measurement.", "The remaining notes are on the crystal's structure and ground state.", "r²SCAN can give a metal moments that are too large, or that the real one lacks, and can choose the wrong order."], "caution": "The crystal's structure or ground state is in some doubt; see the notes after the results.", "values": {"unscreened_plasma_energy_of_free_electrons_eV": 3.19, "lowest_plasmon_eV": 9.31, "interband_onset_eV": null, "reflectance_percent": {"450 nm": 60, "550 nm": 60, "633 nm": 61, "650 nm": 62}, "permittivity_at_633_nm": {"ε1": -5.6, "ε2": 23}, "interband_ε2": {"0.5 eV": 92, "0.75 eV": 75, "1 eV": 56, "1.25 eV": 42, "1.5 eV": 35, "2 eV": 22, "3 eV": 14, "5 eV": 7.6}, "plasmonic_quality_−ε1/ε2_at_633_nm": 0.24, "colour_CIELAB": {"L*": 82, "a*": 0, "b*": 0, "C*": 0}, "sunlight_absorbed_by_an_opaque_piece_percent": 36, "daylight_through_a_10_nm_film_percent": 19, "absorption_of_a_small_sphere_in_water_um2_per_um3": {"400 to 700 nm": 14, "700 to 1350 nm": 3.7}, "mean_interband_ε2_from_800_to_2500_nm": 58}, "structure": {"cell": {"a": 6.692}, "sites": [["Sc", "4a", 0, 0, 0], ["Ni", "16e", 0.624, 0.624, 0.624], ["Rh", "4c", 0.25, 0.25, 0.25]], "relaxed_in": "r²SCAN", "starting_structure": "a calculated one from the Alexandria database"}, "ground_state": {"method": "r²SCAN", "program": "dft", "energy_above_hull_meV_per_atom": 50, "magnetic_order": "ferromagnetic"}, "notes_on_the_results": {"notes": ["With the transitions between bands, the lowest plasmon lies at 9.31 eV, where the mean ε₁ rises through zero and ε₂, with the free electrons' part, is 1.5.", "The mean ε₂ of the transitions between bands is already over 1 at 0.3 eV, the lowest energy that is looked at, so no onset is given. A clear window, in which it stays under 1 just above the plasmon, is looked for only where the plasmon lies under 5 eV.", "The absorption of a small sphere of it in water has no strong, clear peak between 0.5 and 5 eV, but rises to 70 μm² per μm³ by 5 eV. The sphere's plasmon needs ε₁ near −3.5 and a small ε₂.", "The remaining notes are on the crystal's structure and ground state.", "The ground state leaves out spin–orbit coupling, which is strong on Rh, and can change or remove the moments, and with them the order and any gap."]}, "run_times": {"this_property": ["r²SCAN single point with independent-particle optics (6 atoms, 11×11×11 k-mesh, 107 bands, k·p interpolation between the k-points, spin-polarised): 74 s on 4 vCPUs (AMD EPYC)."]}}